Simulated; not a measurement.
{"formula": "PtRuO4", "space_group": "Cmmm", "property": "a calculation that gave no result", "of": {"calculation": "magnetocrystalline anisotropy", "settings": {"functional": "r2SCAN", "self-consistent": false}}, "method": {"name": "magnetocrystalline anisotropy, for the crystal as relaxed in r²SCAN", "program": "dft"}, "notes": ["The remaining notes are on the crystal's structure and ground state.", "The ground state's two gaps alone don't show whether spin–orbit coupling has inverted the bands.", "Without a U, r²SCAN can turn an insulating oxide or halide with moments into a metal.", "The magnetic orders were compared without spin–orbit coupling, which is strong on Ru, and can change which is lowest.", "r²SCAN can give a metal moments that are too large, or that the real one lacks, and can choose the wrong order."], "structure": {"cell": {"a": 6.388, "b": 6.422, "c": 3.136}, "sites": [["Pt", "2a", 0, 0, 0], ["Ru", "2c", 0.5, 0, 0.5], ["O", "4g", 0.3114, 0, 0], ["O", "4j", 0, 0.1944, 0.5]], "relaxed_in": "r²SCAN", "starting_structure": "a calculated one from the Open Quantum Materials Database"}, "ground_state": {"method": "r²SCAN", "program": "dft", "energy_above_hull_meV_per_atom": 7, "magnetic_order": "antiferromagnetic"}, "notes_on_the_results": {"notes": ["The anisotropy is not settled, since the spins' response to spin–orbit coupling could not be solved.", "The remaining notes are on the crystal's structure and ground state.", "The crystal's relaxation began in space group P2/m with 6 atoms in the primitive cell, and ended within 0.03 Å of the higher symmetry of space group Cmmm.", "The crystal lies 7 meV per atom above another structure of this formula, one from Alexandria in space group I4_1md."]}, "run_times": {"this_calculation": ["r²SCAN single point with force-theorem magnetic anisotropy, stopped by an error (12 atoms, 288 k-points, spin-polarised): 21 s on 16 vCPUs (AMD EPYC)."]}}